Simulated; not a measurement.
{"formula": "Ba3CuSi2", "space_group": "Pnma", "property": "plasma frequency and Fermi velocity", "method": {"name": "r²SCAN", "program": "The DFT code and BoltzTraP2 26.3.1", "known_error": "In our tests on 28 metals, its plasma frequencies missed the measured ones by 13% in the median and were mostly too high, most of all in the magnets Fe and FeSn, at 1.7 and 2.6 times the measured."}, "notes": ["BoltzTraP2 interpolated the bands from 352 irreducible k-points. The sums over the Fermi surface are at 300 K, without spin–orbit coupling. The plasma frequency is Drude's, unscreened. All electrons are taken to have one mean free path λ, which isn't calculated. Correlations that make electrons heavier are left out."], "values": {"plasma_frequency_eV": 1.54, "rms_fermi_velocity_1e5_m_per_s": 2.28, "resistivity_times_mean_free_path_1e-16_ohm_m2": 50.1, "lowest_plasma_frequency_eV": 0.6, "highest_plasma_frequency_eV": 2.4, "resistivity_times_mean_free_path_along_best_axis_1e-16_ohm_m2": 21.5, "resistivity_times_mean_free_path_along_worst_axis_1e-16_ohm_m2": 274}, "structure": {"cell": {"a": 13.129, "b": 4.428, "c": 13.484}, "sites": [["Ba", "4c", 0.0667, 0.25, 0.1254], ["Ba", "4c", 0.1964, 0.25, 0.8012], ["Ba", "4c", 0.3862, 0.25, 0.057], ["Cu", "4c", 0.1353, 0.25, 0.3706], ["Si", "4c", 0.2916, 0.25, 0.4778], ["Si", "4c", 0.4458, 0.25, 0.8198]], "relaxed_in": "r²SCAN", "starting_structure": "a calculated one from the Alexandria database"}, "ground_state": {"method": "r²SCAN", "program": "dft", "energy_above_hull_meV_per_atom": 100, "magnetic_order": "none"}, "notes_on_the_results": {"notes": ["The plasma frequency is 2.40 eV along b, 0.98 along c and 0.60 along a, with a root mean square of 1.54. On their own k-mesh, these sums have 0.57 states per eV and atom at the Fermi level.", "The resistivity times λ is 21.5 × 10⁻¹⁶ Ω m² along b, 104 along c and 274 along a, with a harmonic mean of 50.1."]}, "run_times": {"this_property": ["r²SCAN single point with band energies, 7 runs (24 atoms, 81 k-points): from 22 s (bands at 28 k-points) to 2.5 min (bands at 320 k-points) on 16 vCPUs, summing to 9.8 min.", "BoltzTraP2, band interpolation and Boltzmann transport, 4 runs (24 atoms, 13 bands): from 2 s (65 irreducible k-points) to 3 s (352 irreducible k-points) on 4 vCPUs (AMD EPYC), summing to 10 s.", "Together these used 2.6 vCPU-hours."]}}